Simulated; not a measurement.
{"formula": "Ba3CdTa2O9", "space_group": "P-3m1", "property": "spin–orbit splittings at the band edges", "method": {"name": "r²SCAN with spin–orbit coupling", "program": "dft", "known_error": "In our tests on 11 semiconductors with no atom heavier than tellurium, r²SCAN's split-off energies were typically 5% under the measured ones (in Carrier and Wei, arXiv:cond-mat/0403409), while its gaps are usually too narrow, and its spin splittings have had only one test against measurement (Sakano et al., arXiv:1205.3005)."}, "notes": ["The bands, and so the gap, were made self-consistent with spin–orbit coupling, with no atom moved.", "The crystal has an inversion, which with time reversal keeps every level twofold, so no band's spins are split.", "The remaining notes are on the crystal's structure and ground state.", "In a wide-gap oxide of Ti, V, Nb, Ta, Mo or W, the gap in r²SCAN is typically 0 to 15% below the measured edge of absorption, by our tests.", "With spin–orbit coupling a gap in r²SCAN is usually too narrow, so it needn't be nearer the real one than the gap without."], "structure": {"cell": {"a": 5.885, "c": 7.273}, "sites": [["Ba", "1a", 0, 0, 0], ["Ba", "2d", "1/3", "2/3", 0.3369], ["Cd", "1b", 0, 0, 0.5], ["Ta", "2d", "1/3", "2/3", 0.832], ["O", "3e", 0.5, 0, 0], ["O", "6i", 0.1767, 0.8233, 0.6864]], "relaxed_in": "r²SCAN", "starting_structure": "a calculated one from the Materials Project"}, "values": {"r²SCAN_gap_without_the_coupling_eV": 4.1, "r²SCAN_gap_with_the_coupling_eV": 3.96, "valence_top_at": "A", "conduction_bottom_at": "Γ", "valence_spin_splitting_meV": 0, "valence_spin_splitting_coefficient_α_eV_Å": 0, "conduction_split_off_energy_eV": 0.32, "conduction_spin_splitting_meV": 0, "conduction_spin_splitting_coefficient_α_eV_Å": 0}, "ground_state": {"method": "r²SCAN", "program": "dft", "energy_above_hull_meV_per_atom": 0, "magnetic_order": "none"}, "notes_on_the_results": {"notes": ["Without the coupling, the conduction edge at Γ has three levels within 194 meV. With it, the second pair of levels there lies 186 meV higher than the first, and the third 446 meV higher. That fits one threefold level which the crystal field has split, with a split-off energy of 321 meV, though the levels' orbitals weren't examined.", "Without the coupling, the valence edge isn't a threefold level that lies clear of the other bands, so it gets no split-off energy."]}, "run_times": {"this_property": ["r²SCAN+SOC single point with band energies (15 atoms, 4×4×4 k-mesh, with a search for the band edges over many further k-points): 13 s on 16 vCPUs (AMD EPYC)."]}}